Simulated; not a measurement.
{"material": "amorphous Si₇₃Ba₁₇Ge₁₀ oxide", "nominal_atomic_percent": {"Ba": 6.01, "Ge": 3.53, "O": 64.66, "Si": 25.8}, "how_its_cells_were_made": "The learned potential PET-MAD-S 1.6 cooled 6 melts of about 100 atoms (starting temperature 3700 to 4300 K) at 82 to 94 K/ps, with its pressure corrected to DFT's, to 45% of their starting temperature, and then to 300 K in a few ps. VASP, in r²SCAN+rVV10 without spin, then relaxed each glass's atoms and volume at 0 K. Springs kept the hot anions from pairing. So fast a quench leaves more disorder than a real glass has, and the composition may really crystallise or unmix.", "cells": 6, "density": {"method": "The volume that VASP's r²SCAN+rVV10 gave after the learned potential's quench.", "known_error": "It was 4% from the measured density (root mean square) in 45 oxide glasses and dense films.", "g_per_cm3": 3.12}, "thermal_conductivity": {"method": "Calculated by the harmonic theory of Allen and Feldman, in r²SCAN+rVV10 without spin, by our plane-wave PAW DFT code. That relaxed each cell's atoms again at its volume, to 0.003 eV/Å, and found its force constants by perturbation theory, at 500 eV and Γ. They were interpolated to 4×4×4 wavevectors, with the long-ranged forces of the Born charges. A mode's diffusivity sums its couplings to the others by the heat flux, and we gave that sum's delta function a Gaussian's standard deviation of 1.3 to 1.4 meV, which is four spacings of the lower half of the modes. The modes have Bose–Einstein statistics, and the structure is frozen at every temperature. Anharmonicity, the long free paths of sound waves, any electrons' heat and a film's interfaces are left out.", "known_error": "It usually reads low, and it failed its check on films. For about 55 bulk oxide glasses at room temperature, it gave a median 0.8 of the measured value, and 0.65 to 1.1 for eight in ten. About a quarter of those were measured as diffusivities, which we multiplied by our own heat capacities. For 19 oxide and nitride films the median was 0.8 too, but that range was 0.5 to 1.6, and it predicted the changes between one laboratory's films no better than assuming none. In–Zn and In–Ga–Zn oxides read 0.45 to 0.75, and no oxide of Hf or Zr could be checked. Other temperatures are nearly unchecked, and the cold values can be much lower still, as Si₃N₄'s was at 100 K.", "numerical_tests": "In tests on three to fourteen oxide cells each, other k-points, a higher cutoff or HSE06 moved the value at 300 K by under 2%. Twice the atoms moved Al₂O₃'s by 2%, and SiO₂'s by −1 ± 8%. VASP's force constants, with our own sum, agreed within 3% in two cells.", "cautions": ["Some of these results are doubtful; see the notes after them."], "at_300_k_w_per_m_k": 0.688, "its_standard_error_over_the_cells": 0.01, "by_cell_at_300_k_w_per_m_k": {"1": 0.68, "2": 0.666, "3": 0.69, "4": 0.672, "5": 0.741, "6": 0.679}, "thermal_diffusivity_at_300_k_mm2_per_s": 0.395, "by_temperature_w_per_m_k": {"100 K": 0.37, "150 K": 0.494, "200 K": 0.58, "250 K": 0.641, "300 K": 0.688, "400 K": 0.753, "500 K": 0.794, "600 K": 0.821}, "notes_on_the_results": {"cautions": ["In cells 1, 5 and 6, some interpolated modes away from Γ are imaginary, and are left out."]}}, "minimum_thermal_conductivity": {"method": "Cahill and Pohl's formula, for comparison, with the speeds of sound from Voigt's averages of VASP's r²SCAN+rVV10 elastic constants. For those a learned potential proposed how the ions follow a strain.", "known_error": "For about 75 oxides and nitrides, the value at 300 K was a median 1.0 times the measured one, and 0.7 to 1.6 for eight in ten. Such cells' Young's moduli average about a fifth under the measured ones, so the speeds are probably a tenth low.", "longitudinal_and_transverse_speeds_km_per_s": [4.47, 2.65], "at_300_k_w_per_m_k": 0.81, "at_high_temperature_w_per_m_k": 0.88}, "thermodynamics": {"method": "Our harmonic sums over the same r²SCAN+rVV10 modes of our DFT code, at constant volume.", "known_error": "They weren't checked against measurements. They leave out anharmonicity, expansion, the glass transition and the configurational entropy.", "heat_capacity_j_per_g_k": {"100 K": 0.231, "150 K": 0.339, "200 K": 0.426, "250 K": 0.499, "300 K": 0.559, "400 K": 0.65, "500 K": 0.711, "600 K": 0.752}, "vibrational_entropy_at_300_k_j_per_k_and_mole_of_atoms": 17.1, "zero_point_energy_mev_per_atom": 94.1}, "vibrations": {"method": "Our sums over the same harmonic r²SCAN+rVV10 modes and Allen–Feldman diffusivities of our DFT code, with the cells pooled. A participation ratio is 1 where all atoms share a mode's energy equally.", "known_error": "They weren't checked against measurements. In four cells of various glasses, VASP's wavenumbers agreed within about 5 cm⁻¹ (root mean square). So small a cell describes the lowest band poorly, and overstates a localised mode's participation ratio.", "columns": ["per cent of the modes", "their mean diffusivity in mm²/s", "per cent of the conductivity at 300 K", "their mean participation ratio at Γ", "per cent of the infrared intensity at Γ, by the Born charges of every cell"], "by_wavenumber_per_cm": {"0 to 100": [10.0, 0.608, 24.1, 0.2, 0.6], "100 to 200": [13.2, 0.534, 26.8, 0.42, 1.6], "200 to 300": [12.4, 0.411, 18.1, 0.42, 2.4], "300 to 400": [12.4, 0.339, 13.3, 0.42, 4.9], "400 to 500": [11.4, 0.281, 8.9, 0.42, 10.5], "500 to 600": [5.2, 0.183, 2.2, 0.32, 2.7], "600 to 700": [5.2, 0.218, 2.1, 0.28, 3.8], "700 to 800": [6.0, 0.199, 1.8, 0.24, 4.8], "800 to 900": [4.4, 0.094, 0.5, 0.14, 7.4], "900 to 1000": [4.4, 0.089, 0.3, 0.11, 17.4], "1000 to 1100": [8.7, 0.191, 1.1, 0.2, 30.4], "1100 to 1200": [5.7, 0.247, 0.7, 0.15, 11.7], "1200 to 1300": [0.9, 0.172, 0.1, 0.07, 1.7]}}, "dielectric_response": {"method": "Perturbation theory in r²SCAN+rVV10 by our DFT code, on a shifted 2×2×2 mesh, with the ions' part from the harmonic modes at Γ. One soft mode can dominate that part in a cell, so these are medians over every cell.", "known_error": "These weren't themselves checked against measurements. In 356 oxide cells both constants were a median 2% above those of a method in VASP, whose static constant erred by about 25% against measured oxides. That one was 1.6 to 1.8 times too high for five of nine films with much La or Zr, and only 0.4 to 0.6 of the four highest measured constants, those of Nb₂O₅, SrTa₂O₆, LaLuO₃ and a bismuth borate.", "electronic_dielectric_constant": 2.41, "static_dielectric_constant": 6.8, "mean_born_charges_e": {"Ba": 2.58, "Ge": 3.04, "O": -1.68, "Si": 3.2}}, "run_times": ["r²SCAN+rVV10 relaxation, perturbation theory with a field and Allen–Feldman sums in our DFT code, 6 runs (99 to 102 atoms): 421 to 812 s each on 16 vCPUs (AMD EPYC)."]}